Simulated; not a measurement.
{"fragment": "AlH2(N(CH3)3)", "formula": "AlC3H11N", "face": "Mo(110)", "about": "Part of a network of reactions for the thermal atomic layer deposition of Mo on itself. The slab was cut from the crystal at rev-vdW-DF2's lattice (a = 3.149 Å), and is 6.7 Å thick, with its lowest 50% of atoms held. In rev-vdW-DF2's tests of this slab with Cl, CO and an adatom, a finer k-mesh than the energies' moved an energy of adsorption by up to 0.03 eV (1.5%), a wider cell (where the site was the same) by 0.02 eV (0.8%), and more held layers by 0.02 eV (0.9%), where the percentages are of those energies' mean size. ", "method": "Plane-wave PAW DFT. rev-vdW-DF2 made the structures and vibrations, from starts that learned potentials proposed, and r²SCAN+rVV10, optB88-vdW and RPBE are single points on those structures. optB88-vdW is close kin to rev-vdW-DF2, so their agreement shows little, and RPBE has no dispersion, so it binds large fragments too weakly. A star marks what is adsorbed. Each fragment is alone in its cell on a clean face, where a film that grows is crowded and rough. Energies are electronic, with no zero-point energy unless they say so. The slab is Mo64, with its lowest 32 atoms held, in a cell of 1.12 nm² by 25 Å, with a dipole correction. Its k-mesh is 2×2 shifted for structures and 3×3 for energies, which are extrapolated from a Gaussian smearing of 0.2 eV. Each energy had a search for lower electronic states. rev-vdW-DF2's also tested for a magnet, and the other methods have spin only where it found one. Free molecules and solids were relaxed in rev-vdW-DF2 too, in cells and meshes of their own, and each method has one cutoff for them and the slab. Atoms count as bonded within 1.22 times the sum of their covalent radii plus 0.1 Å, and hollows of different stacking aren't told apart. Wavenumbers are with the slab held still, so by the reduced mass the stretch of a bond to one of its atoms is too low, by up to about half where that atom is much the lighter.", "search": "The learned potential PET-MAD relaxed 112 starts, which were made by docking it at random sites. It then tried 96 changes to the lowest. Another learned potential relaxed 144 more starts. DFT relaxed 5 of the proposed structures.", "known_errors": ["Against 9 binding energies of H, O and small molecules on Ru, Rh and Ir, derived from measurements, the mean absolute error was 0.33 eV (29% of the mean size) in rev-vdW-DF2, 0.49 (43%) in r²SCAN+rVV10, 0.33 (29%) in optB88-vdW and 0.29 (25%) in RPBE. In rev-vdW-DF2, all of them were too strong. RPBE's error is mostly that of NH₃ and two alkanes, which it binds too weakly or not at all. In rev-vdW-DF2, 7 differences between them of over 0.2 eV (0.61 on average) were 25% off, and 100% had the right sign. So rev-vdW-DF2 missed our pass mark (0.2 eV and 25%, with differences under 50% off and 85% right in sign). Trends between faces are barely tested. No measured case had a halogen, a precursor or a large ligand, or was on Mo or a compound.", "In all 26 whole reactions that were checked against tabulated enthalpies (of metal halides, carbonyls and RuO₄), all four methods put the way from the gaseous precursor to the film too far uphill, by a mean 1.6 to 1.9 eV a molecule (47% to 57% of the mean size). Their spread doesn't show this error, and how it's shared among the steps is unknown.", "A random 75 early fragments were searched again, about three times as hard and from another seed. In rev-vdW-DF2 that found a state over 0.1 eV lower (3% of a mean formation energy) in 6 of them, by at most 0.8 eV. The larger ones among them had had about 50 to 65 starts on PET-MAD, where later ones have 112."], "first_starts_that_became_something_else_on_PET-MAD": {"Al(N(CH3)3)* + 2 H*": 33, "AlH(N(CH3)3)* + H*": 10}, "formation_energy_eV": {"reaction": "Al(solid) + 3 CH4(g) + NH3(g) → AlH2(N(CH3)3)* + 2 H2(g)", "rev-vdW-DF2": -0.36, "r²SCAN+rVV10": -0.37, "optB88-vdW": -0.47, "RPBE": 1.2, "range": "1.67 eV, 278% of their mean size (0.11 eV without RPBE)", "signs": "differ, but only by RPBE's"}, "in_rev-vdW-DF2": {"bonded": "Al to 3 Mo; H to 1 Mo (×2)", "bonds_to_the_slab_Å": {"Al1–Mo(s)": [2.56, 2.56, 2.69], "H15–Mo(s)": [1.87], "H16–Mo(s)": [1.87]}, "own_bonds_Å": {"Al1–N6": 2.01, "C2–N6": 1.49, "N6–C7": 1.49, "N6–C11": 1.49, "Al1–H15": 1.81, "Al1–H16": 1.81}, "bader_charge_e": 0.18, "bader_charges_e": {"Al1": 1.47, "C2": 0.28, "N6": -1.15, "C7": 0.28, "C11": 0.28}, "work_function_eV": {"clean": 4.84, "with_it": 2.92}, "d_band_centre_of_the_bonded_atoms_when_clean_eV": -0.21, "largest_move_of_a_slab_atom_Å": 0.08, "wavenumbers_cm-1": "34 51 54 118 149 167 225 232 270 278 284 287 306 393 409 411 535 798 975 977 987 995 1037 1084 1085 1223 1227 1227 1377 1390 1396 1399 1424 1433 1434 1435 1451 1455 1464 2929 2930 2934 3013 3014 3015 3040 3041 3043", "structure_Å": "Al1 0.00 0.00 1.98; C2 0.06 1.45 4.44; H3 -0.77 2.03 4.01; H4 1.00 1.88 4.08; H5 0.02 1.50 5.54; N6 -0.05 0.04 3.99; C7 -1.34 -0.55 4.45; H8 -1.39 -0.53 5.55; H9 -2.17 0.03 4.02; H10 -1.41 -1.58 4.09; C11 1.09 -0.76 4.53; H12 1.08 -0.74 5.63; H13 2.04 -0.32 4.17; H14 1.01 -1.79 4.17; H15 -0.09 -1.80 1.84; H16 1.67 0.69 1.84; Mo(s) -0.57 -1.58 0.05; Mo(s) -1.52 1.07 0.03; Mo(s) 1.30 1.06 0.05"}, "doubts": ["Some of these results are doubtful; see the notes after them."], "notes_on_the_results": {"doubts": ["In DFT 4 of its 5 starts didn't stay whole, and the lowest of those became Al(N(CH3)3)* + 2 H*, so this minimum may be a high and short-lived one, whose energy is no guide to how strongly the face binds it."]}, "run_times": ["a search for a fragment's poses with the learned potential PET-MAD (80 atoms): 489 s on 16 vCPUs (AMD EPYC).", "relaxations with a learned potential, and not DFT (80 atoms): 39 s on one shared H100.", "rev-vdW-DF2 relaxation of a slab, 6 runs (64 to 80 atoms): 29 to 1,100 s each on 16 vCPUs (AMD EPYC, Intel Xeon).", "rev-vdW-DF2 single point on a slab, with a search for lower electronic states, 3 runs (64 to 80 atoms): 20 to 418 s each on 16 vCPUs (AMD EPYC).", "r²SCAN+rVV10 single point on a slab, with a search for lower electronic states, 2 runs (64 to 80 atoms): 166 to 176 s each on 16 vCPUs (AMD EPYC).", "optB88-vdW single point on a slab, with a search for lower electronic states, 2 runs (64 to 80 atoms): 41 to 211 s each on 16 vCPUs (AMD EPYC, Intel Xeon).", "RPBE single point on a slab, with a search for lower electronic states, 2 runs (64 to 80 atoms): 45 to 79 s each on 16 vCPUs (AMD EPYC, Intel Xeon).", "rev-vdW-DF2 force constants of an adsorbate by finite differences in the DFT code, 3 runs (80 atoms): 388 to 1,502 s each on 16 vCPUs (AMD EPYC, Intel Xeon)."]}